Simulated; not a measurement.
{"formula": "MgS2O6·6H2O", "space_group": "P-1", "property": "spin–orbit splittings at the band edges", "method": {"name": "r²SCAN with spin–orbit coupling", "program": "dft", "known_error": "In our tests on 11 semiconductors with no atom heavier than tellurium, r²SCAN's split-off energies were typically 5% under the measured ones (in Carrier and Wei, arXiv:cond-mat/0403409), while its gaps are usually too narrow, and its spin splittings have had only one test against measurement (Sakano et al., arXiv:1205.3005)."}, "notes": ["The bands, and so the gap, were made self-consistent with spin–orbit coupling, with no atom moved.", "The crystal has an inversion, which with time reversal keeps every level twofold, so no band's spins are split.", "Coordinates of k are in the reciprocal axes of the conventional cell.", "The remaining notes are on the crystal's structure and ground state.", "In a crystal of molecules, the gap in r²SCAN+rVV10 was typically 35 to 45% narrower than by G₀W₀ in our tests."], "structure": {"cell": {"a": 6.362, "b": 6.75, "c": 6.672, "alpha": 101.43, "beta": 95.63, "gamma": 94.6}, "sites": [["Mg", "1a", 0, 0, 0], ["H", "2i", 0.0741, 0.4096, 0.1752], ["H", "2i", 0.1687, 0.6649, 0.8356], ["H", "2i", 0.1969, 0.8438, 0.3007], ["H", "2i", 0.1964, 0.0763, 0.3944], ["H", "2i", 0.3004, 0.1431, 0.8066], ["H", "2i", 0.4018, 0.1576, 0.0308], ["S", "2i", 0.4933, 0.4546, 0.6455], ["O", "2i", 0.0347, 0.7018, 0.8837], ["O", "2i", 0.1325, 0.9662, 0.2834], ["O", "2i", 0.2963, 0.0778, 0.9239], ["O", "2i", 0.2936, 0.5982, 0.2994], ["O", "2i", 0.3291, 0.2831, 0.6026], ["O", "2i", 0.4365, 0.6335, 0.7832]], "relaxed_in": "r²SCAN+rVV10", "starting_structure": "a measured one from the Crystallography Open Database"}, "values": {"r²SCAN_gap_without_the_coupling_eV": 6.25, "r²SCAN_gap_with_the_coupling_eV": 6.25, "valence_top_at": "zone-boundary point k = (0.5, 0.5, −0.5)", "conduction_bottom_at": "near k = (0.03, 0.14, −0.3)", "valence_spin_splitting_meV": 0, "valence_spin_splitting_coefficient_α_eV_Å": 0, "conduction_spin_splitting_meV": 0, "conduction_spin_splitting_coefficient_α_eV_Å": 0}, "ground_state": {"method": "r²SCAN+rVV10", "program": "dft", "energy_above_hull_meV_per_atom": 32, "magnetic_order": "none"}, "notes_on_the_results": {"notes": ["Without the coupling, neither edge is a threefold level that lies clear of the other bands, so no split-off energy is given."]}, "run_times": {"this_property": ["r²SCAN single point (27 atoms, 36 k-points): 6 s on 4 vCPUs (AMD EPYC).", "r²SCAN single point (27 atoms, 144 k-points): 11 s on 16 vCPUs (AMD EPYC).", "r²SCAN single point with band energies, 3 runs (27 atoms, 36 k-points): from 7 s (bands at 38 k-points) to 14 s (bands at 151 k-points) on 16 vCPUs (AMD EPYC), summing to 28 s.", "r²SCAN+SOC single point with band energies (27 atoms, 36 k-points, with a search for the band edges over many further k-points): 14 s on 16 vCPUs (AMD EPYC).", "Together these used 15 vCPU-minutes."]}}